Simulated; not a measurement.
{"material": "amorphous SiO₂/largely crystalline HfO₂ with an oxide layer of 75% Pb and 25% Cs", "family": "dipole layers between amorphous silica and largely crystalline hafnia", "design": {"dopant": "Cs", "codopant": "Pb", "share": 75}, "added_cations_1e14_per_cm2": {"Cs": 1.81, "Pb": 5.44}, "method": "Learned potentials made this structure. NEP89 quenched the two films, and PET-MAD relaxed them, and then, with every mass set to 25 u, melted the middle of the stack at 5000 K, held it at 3200 K for 4.5 ps, cooled it to 1400 K in 9 ps and then to 100 K, and relaxed it. r²SCAN at 500 eV (PAW, Γ point, dipole correction) then relaxed it for up to 12 steps, towards 0.12 eV/Å. Atoms tagged 0 stayed where the potentials put them, and those tagged 2 moved as one body. The undoped stacks' and crystalline oxides' values were calculated beforehand in the DFT code, with the same PAW files. A threshold shift is the vacuum step of a blank, which is the same stack with a layer of HfO₂, less this stack's.", "check_against_measurements": "This method missed its check: for six elements, differences between mean shifts were 0.32 V off, where 0.25 was allowed and predicting no change gives 0.44. That supports a large change's direction, and not its size. The other quantities are unchecked. No measured shift was compared for Cs. No measured shift was compared for Pb.", "limits": "There is no silicon channel, gate metal or fixed charge, and the layer was put at the interface by hand. The potentials have no explicit long-range electrostatics. PET-MAD's energies favour large dipoles more than r²SCAN's do, so it probably exaggerates differences between layers. The slab's free faces can set its gap. The melt's height is fixed by an assumed volume for each oxide, which the added thickness mostly repeats.", "note": "This is one small glass. Its step scatters from glass to glass by 0.6 to 1.2 V, depending on the layer, so only the mean of many is a prediction. A state's shares are as the DFT code divides it among the atoms, and another division would give other shares.", "zero_of_the_shifts": "The blank only adds HfO₂ to HfO₂, which should shift nothing, yet its vacuum step lies 0.26 ± 0.05 V from that of the stack with no layer, for an unknown cause. So the zero of these shifts is unsure by about that much, and those from the blank were mostly more negative than the measured ones.", "threshold_shift_of_all_cells_V": {"mean": -1.32, "standard_error": 0.08, "cells": 127, "mean_from_the_stack_with_no_layer": -1.052}, "r2SCAN": {"vacuum_step_hafnia_less_silica_eV": -0.525, "slab_gap_eV": 3.762, "highest_filled_state_shares": {"O": 0.74, "Si": 0.0, "Hf": 0.04, "Cs": 0.0, "Pb": 0.21}, "lowest_empty_state_shares": {"O": 0.43, "Si": 0.02, "Hf": 0.09, "Cs": 0.01, "Pb": 0.45}, "threshold_shift_V": -1.474, "largest_force_left_eV_per_angstrom": 0.069, "dopants": {"Cs": {"effective_coordination_number": 6.04, "oxygen_bond_angstrom": 3.044, "share_of_its_oxygens_on_Si": 0.64, "share_of_its_oxygens_on_Hf": 0.36}, "Pb": {"effective_coordination_number": 3.23, "oxygen_bond_angstrom": 2.32, "share_of_its_oxygens_on_Si": 0.22, "share_of_its_oxygens_on_Hf": 0.83}}, "Si_O_Si_bridges": 46, "oxygens_on_one_Si": 4, "O_O_bonds": 0}, "HSE06_on_that_structure": {"vacuum_step_hafnia_less_silica_eV": -0.583, "slab_gap_eV": 4.498}, "structure_from_the_learned_potentials": {"cell_angstrom": [10.5, 10.5, 30.0], "elements": "O O O O Si O O Si O O O Si O O Si O O Si O O O O O O O O O O Si O Si O Si O O Si O Si O O O O Si O Si O O Si O O Si Si Si O O Si O O O O O Si Si O Si Si O Si Si Si O O O O O O O O O O O Hf Hf O Hf Hf O O O O O O O O O O O O O Hf O Hf O Hf O O O Hf O O O O Hf O O O O O Hf O Hf O Hf Hf Hf Hf Hf Hf Hf Hf O O O Hf Hf O O Hf O O O Hf O Hf Cs O Pb O Cs O O O Pb Pb O Pb Pb O Pb", "tags": "101111010100111100110011010010011000100010010101010101110000000101001001112111112221212111222121222222121211122211112212112111112122122222221112111111111111111", "positions_angstrom": [[1.249, 1.954, 10.014], [8.316, 8.392, 5.525], [4.55, 4.287, 12.38], [1.222, 0.434, 12.116], [1.345, 2.001, 11.634], [8.667, 4.678, 12.268], [6.318, 6.711, 5.346], [3.459, 3.632, 13.462], [1.421, 1.264, 5.6], [6.545, 0.558, 10.276], [6.534, 1.057, 6.025], [5.37, 5.598, 6.038], [4.948, 8.983, 10.307], [4.332, 5.106, 9.719], [8.714, 8.775, 11.526], [0.092, 2.884, 12.195], [9.181, 1.003, 5.666], [1.27, 0.757, 8.897], [8.122, 10.082, 12.239], [8.152, 2.125, 11.668], [0.269, 9.429, 5.801], [5.67, 9.144, 5.833], [8.189, 7.383, 12.238], [3.204, 7.392, 9.236], [2.613, 5.385, 7.641], [6.496, 5.59, 11.146], [7.86, 4.992, 8.202], [8.038, 2.604, 7.383], [4.882, 5.381, 11.234], [3.978, 0.631, 5.801], [2.709, 4.539, 6.257], [9.007, 6.142, 10.172], [3.724, 8.001, 10.655], [3.137, 3.019, 6.554], [5.168, 0.045, 8.098], [8.206, 8.943, 8.425], [1.115, 9.856, 9.674], [0.126, 0.5, 6.184], [1.202, 4.577, 5.665], [2.591, 0.856, 7.97], [2.619, 2.63, 12.395], [9.595, 8.329, 7.847], [6.825, 8.054, 6.108], [4.227, 6.818, 11.651], [2.78, 1.459, 6.469], [3.934, 0.803, 10.589], [8.992, 4.563, 5.863], [8.017, 5.958, 11.461], [10.44, 6.802, 5.872], [4.0, 2.579, 14.589], [10.389, 5.257, 6.346], [1.171, 9.558, 11.246], [3.793, 6.082, 8.482], [10.336, 8.75, 11.683], [9.433, 3.627, 9.948], [7.167, 0.841, 11.738], [3.939, 5.173, 5.369], [8.042, 10.459, 7.86], [7.034, 8.044, 7.737], [0.086, 0.824, 7.796], [4.993, 6.322, 7.439], [9.786, 8.22, 6.231], [7.77, 4.099, 6.853], [8.219, 8.821, 10.009], [9.235, 4.966, 9.072], [5.068, 0.056, 9.75], [6.305, 4.276, 6.194], [5.329, 0.082, 6.476], [9.19, 3.308, 11.51], [7.97, 1.132, 6.748], [10.423, 5.112, 7.98], [2.479, 8.642, 11.518], [5.171, 5.534, 18.784], [7.702, 4.502, 20.152], [5.769, 7.061, 24.599], [1.376, 7.358, 19.312], [6.91, 7.264, 20.462], [4.913, 3.497, 20.947], [6.53, 10.067, 19.443], [5.762, 8.27, 16.326], [8.532, 1.809, 22.837], [1.812, 8.806, 24.226], [4.398, 0.058, 23.126], [9.873, 9.064, 18.7], [9.646, 3.56, 23.126], [0.563, 5.471, 20.412], [5.81, 5.304, 22.643], [10.252, 3.591, 20.769], [7.944, 3.871, 17.363], [8.469, 7.134, 16.96], [8.211, 7.056, 24.652], [2.959, 0.057, 24.65], [3.283, 5.308, 22.838], [3.266, 10.129, 17.137], [0.518, 7.059, 24.598], [3.159, 6.562, 17.111], [5.769, 3.557, 24.601], [0.561, 8.806, 22.641], [2.96, 3.557, 24.654], [1.811, 5.307, 24.226], [8.21, 0.057, 24.65], [7.064, 8.806, 24.227], [4.345, 6.985, 21.018], [1.812, 1.805, 24.226], [0.599, 6.115, 16.073], [0.56, 5.308, 22.64], [4.7, 1.7, 18.415], [1.131, 0.017, 17.747], [9.982, 7.098, 21.052], [3.282, 1.808, 22.837], [8.534, 8.806, 22.837], [8.531, 5.308, 22.836], [10.35, 7.12, 17.574], [2.622, 4.776, 14.177], [9.548, 10.351, 20.943], [7.64, 10.21, 17.23], [8.21, 3.559, 24.653], [5.81, 1.799, 22.644], [0.39, 8.87, 20.475], [0.559, 1.798, 22.642], [5.519, 9.786, 17.528], [0.87, 8.836, 16.648], [7.062, 1.805, 24.228], [3.43, 6.62, 19.093], [5.564, 8.681, 20.555], [6.093, 5.439, 20.561], [5.594, 1.743, 20.258], [8.857, 3.447, 19.008], [4.397, 3.558, 23.13], [8.519, 0.117, 19.071], [2.96, 7.057, 24.651], [5.81, 8.805, 22.643], [4.62, 0.13, 21.052], [9.648, 0.058, 23.124], [7.062, 5.307, 24.228], [3.282, 8.807, 22.836], [0.519, 3.559, 24.596], [4.398, 7.059, 23.127], [5.77, 0.058, 24.599], [0.518, 0.058, 24.598], [4.485, 8.46, 18.86], [3.802, 1.593, 16.601], [9.948, 1.413, 18.394], [9.648, 7.058, 23.124], [7.878, 2.007, 15.204], [6.131, 1.116, 12.899], [2.11, 4.64, 16.442], [2.39, 5.014, 19.847], [0.584, 6.356, 13.266], [7.571, 1.894, 19.691], [1.642, 10.301, 19.665], [1.79, 1.642, 16.8], [6.594, 5.593, 16.91], [7.808, 8.72, 15.567], [5.31, 0.551, 15.934], [4.088, 0.508, 12.98], [2.958, 8.267, 15.745], [10.106, 5.293, 18.655], [1.618, 2.099, 20.566]]}, "structure_after_r2SCAN": {"cell_angstrom": [10.5, 10.5, 30.0], "elements": "O O O O Si O O Si O O O Si O O Si O O Si O O O O O O O O O O Si O Si O Si O O Si O Si O O O O Si O Si O O Si O O Si Si Si O O Si O O O O O Si Si O Si Si O Si Si Si O O O O O O O O O O O Hf Hf O Hf Hf O O O O O O O O O O O O O Hf O Hf O Hf O O O Hf O O O O Hf O O O O O Hf O Hf O Hf Hf Hf Hf Hf Hf Hf Hf O O O Hf Hf O O Hf O O O Hf O Hf Cs O Pb O Cs O O O Pb Pb O Pb Pb O Pb", "tags": "101111010100111100110011010010011000100010010101010101110000000101001001112111112221212111222121222222121211122211112212112111112122122222221112111111111111111", "positions_angstrom": [[1.241, 1.969, 9.984], [8.316, 8.392, 5.525], [4.702, 4.285, 12.298], [1.28, 0.48, 12.127], [1.414, 2.03, 11.595], [8.62, 4.604, 12.213], [6.318, 6.711, 5.346], [3.558, 3.66, 13.314], [1.421, 1.264, 5.6], [6.533, 0.566, 10.231], [6.534, 1.057, 6.025], [5.37, 5.598, 6.038], [4.953, 8.99, 10.3], [4.335, 5.098, 9.69], [8.697, 8.771, 11.542], [0.167, 2.941, 12.158], [9.181, 1.003, 5.666], [1.27, 0.757, 8.897], [7.97, 10.015, 12.244], [8.352, 1.97, 11.554], [0.269, 9.429, 5.801], [5.67, 9.144, 5.833], [8.23, 7.347, 12.227], [3.205, 7.393, 9.23], [2.613, 5.385, 7.641], [6.534, 5.658, 11.028], [7.86, 4.992, 8.202], [8.038, 2.604, 7.383], [4.936, 5.408, 11.174], [3.978, 0.631, 5.801], [2.709, 4.539, 6.257], [9.066, 6.137, 10.173], [3.727, 8.019, 10.647], [3.137, 3.019, 6.554], [5.168, 0.045, 8.098], [8.206, 8.943, 8.425], [1.088, 9.873, 9.692], [0.126, 0.5, 6.184], [1.202, 4.577, 5.665], [2.591, 0.856, 7.97], [2.692, 2.72, 12.253], [9.595, 8.329, 7.847], [6.825, 8.054, 6.108], [4.242, 6.818, 11.618], [2.78, 1.459, 6.469], [3.885, 0.795, 10.545], [8.992, 4.563, 5.863], [8.044, 5.937, 11.436], [10.44, 6.802, 5.872], [4.062, 2.582, 14.427], [10.389, 5.257, 6.346], [1.179, 9.6, 11.27], [3.793, 6.082, 8.482], [10.315, 8.843, 11.737], [9.455, 3.617, 9.908], [7.183, 0.857, 11.67], [3.939, 5.173, 5.369], [8.042, 10.459, 7.86], [7.034, 8.044, 7.737], [0.086, 0.824, 7.796], [4.993, 6.322, 7.439], [9.786, 8.22, 6.231], [7.77, 4.099, 6.853], [8.25, 8.813, 10.007], [9.235, 4.966, 9.072], [5.037, 0.07, 9.745], [6.305, 4.276, 6.194], [5.329, 0.082, 6.476], [9.243, 3.269, 11.464], [7.97, 1.132, 6.748], [10.423, 5.112, 7.98], [2.461, 8.633, 11.5], [5.348, 5.569, 18.37], [7.878, 4.529, 19.767], [5.944, 7.093, 24.191], [1.553, 7.41, 18.939], [7.053, 7.307, 20.062], [5.083, 3.532, 20.547], [6.659, 10.101, 19.033], [6.014, 8.207, 15.883], [8.706, 1.842, 22.429], [1.986, 8.839, 23.817], [4.572, 0.09, 22.718], [9.971, 9.043, 18.344], [9.82, 3.592, 22.718], [0.738, 5.495, 20.014], [5.984, 5.337, 22.235], [10.437, 3.612, 20.334], [8.103, 3.926, 16.982], [8.545, 7.082, 16.668], [8.386, 7.088, 24.244], [3.134, 0.09, 24.242], [3.457, 5.34, 22.43], [3.324, 10.125, 16.75], [0.693, 7.092, 24.189], [3.264, 6.562, 16.727], [5.944, 3.589, 24.193], [0.736, 8.838, 22.232], [3.134, 3.589, 24.245], [1.986, 5.339, 23.817], [8.385, 0.089, 24.242], [7.238, 8.839, 23.819], [4.487, 7.025, 20.603], [1.986, 1.838, 23.818], [0.73, 6.36, 15.632], [0.734, 5.34, 22.231], [4.85, 1.765, 18.083], [1.224, 0.089, 17.392], [10.136, 7.117, 20.641], [3.457, 1.841, 22.429], [8.708, 8.839, 22.428], [8.706, 5.341, 22.427], [10.422, 7.172, 17.238], [2.755, 4.83, 14.006], [9.674, 10.376, 20.541], [7.775, 10.184, 16.827], [8.385, 3.591, 24.245], [5.984, 1.832, 22.236], [0.527, 8.894, 20.098], [0.734, 1.831, 22.233], [5.693, 9.692, 17.065], [0.873, 8.939, 16.269], [7.237, 1.838, 23.82], [3.592, 6.641, 18.694], [5.703, 8.717, 20.146], [6.269, 5.472, 20.155], [5.771, 1.77, 19.905], [9.009, 3.464, 18.617], [4.571, 3.591, 22.722], [8.637, 0.122, 18.7], [3.134, 7.089, 24.243], [5.985, 8.838, 22.235], [4.764, 0.157, 20.649], [9.822, 0.091, 22.716], [7.237, 5.34, 23.82], [3.457, 8.84, 22.428], [0.694, 3.592, 24.187], [4.572, 7.092, 22.719], [5.944, 0.091, 24.191], [0.693, 0.09, 24.189], [4.662, 8.454, 18.42], [3.909, 1.568, 16.362], [10.028, 1.407, 17.939], [9.822, 7.09, 22.716], [8.179, 1.977, 14.985], [6.184, 1.356, 12.785], [2.055, 4.709, 16.185], [2.557, 5.031, 19.445], [0.796, 6.176, 12.726], [7.73, 1.919, 19.292], [1.739, 10.376, 19.302], [1.93, 1.756, 16.576], [6.684, 5.602, 16.464], [8.079, 8.677, 15.204], [5.368, 0.499, 15.522], [4.272, 0.498, 13.128], [2.798, 8.196, 15.334], [10.321, 5.306, 18.222], [1.876, 2.161, 20.186]]}, "run_times": ["melt and quench of 2 cells with the learned potential PET-MAD, 64 runs (159 atoms): 3,173 to 6,071 s each on 4 vCPUs (AMD EPYC).", "r²SCAN relaxation, 127 runs (159 atoms): 117 to 1,198 s each on 16 vCPUs (AMD EPYC, Intel Xeon).", "HSE06 single point, 4 runs (159 atoms): 474 to 796 s each on 16 vCPUs (AMD EPYC, Intel Xeon)."]}